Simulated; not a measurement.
{"material": "amorphous Al₃O₃N", "defect": "F in place of O", "method": "These results are calculated by density functional theory, in the hybrid HSE06 unless a key names another functional. The film is modelled by 6 periodic cells, with no surface, which were chosen from 12 for a low energy and a wide gap. First the learned potential PET-MAD-S 1.6 quenched them from the melt at about 60 K/ps, with springs to keep hot anions from pairing. r²SCAN then aged each by keeping whichever of over 100 local disturbances lowered it, and r²SCAN+rVV10 relaxed it to zero stress. Plain r²SCAN then relaxed its atoms once more. Each site is a random O atom of a cell. The film only relaxes about the defect, and isn't melted or annealed with it, so an impurity that was there during growth may be bonded otherwise. Our plane-wave PAW DFT code relaxed each charge at fixed volume and spin, first in r²SCAN (500 eV) from distorted starts and from the neighbouring charges' structures, and then in HSE06 (450 eV) from the best of those, at the k-point (¼, ¼, ¼), with Γ too for the band edges. Spin–orbit coupling and zero-point motion are left out. Charged cells have Kumagai and Oba's correction, and vertical levels that of Gake et al., both in our own code, with the film's dielectric constants from perturbation theory in r²SCAN, at Γ in one to three of its cells.", "known_error": "In our tests, mostly on vacancies, H and main-group guests in oxides and nitrides, a site's thermodynamic level in HSE06 moved by 0.05 eV in VASP at the same structures (root mean square), by 0.2 in a cell four times as large, and by 0.2 with 60% more starts, which moved a mean of six sites by 0.1. Most hardly moved, and a few by 1 eV or more. Those starts moved HSE06's vertical levels by 0.4 eV, and formation energies in both HSE06 and r²SCAN by 0.2, apart from two sites in Si₃N₄. Where we compared them, HSE06's gaps of such cells lay from about 1.5 eV under measured ones (SiO₂ and AlN) to about 1 over (Nb₂O₅), so whether a level near an edge is in a real film's gap isn't settled.", "check_against_measurements": "We found no measured level of an identified defect in an amorphous nitride. In HSE06, eleven vertical levels in amorphous oxides were 0.9 eV from measured absorption, photoemission and detrapping energies (root mean square), which misses our bar of 0.6, though an absorption also has the attraction that these leave out. The error in a change was 1.2 eV, against 2.1 for predicting none. HSE06's thermodynamic levels in two silicate glasses failed against redox potentials in melts: under 80% of pairs were in order, and changes were worse than predicting none. A melt compensates each charge and these cells don't, and the errors follow the defect's charge, by about 1 eV for each unit.", "warnings": [], "definitions": "A level is the Fermi level at which two relaxed charges are equal in energy, whatever barrier lies between them. A vertical level keeps the atoms of its first charge, and has no attraction between electron and hole. Each method's edges are its own highest filled and lowest empty levels of the same cell with nothing added. They can be tail states, and they and the film's own traps can lie on the miscoordinated atoms that a fast quench leaves. U is the level at which a charge gains an electron less that at which it loses one. It is given only at sites where every carrier is on or beside the defect, so its mean needn't be the difference of the mean levels. A carrier counts as spread if under about half of it lies in a sphere of 15 atoms' volume. So small a cell can't hold a shallow, hydrogen-like state. A state with no unpaired electron is spin-restricted. Each method has its own state of each charge, which is the lowest that it found, except that one with a spread carrier has to be 0.7 eV lower to count, and one with a carrier trapped elsewhere 0.5 eV. Charges that weren't tried can be lower, as the film itself can trap further carriers. A bond is any contact within 0.45 Å of the covalent radii's sum that no third atom bridges at over 80°. Formation energies have the Fermi level at the method's own valence edge, and exchange atoms with F₂ molecules and O₂ molecules. They leave out what the glass itself gained, where undoing the defect shows a gain. An atom's spin or share is that in its Voronoi cell.", "charges_tried": ["+1", "0", "−1"], "site": "4 of 6", "place_angstrom": [9.08, 8.48, 9.84], "bonds_of_the_O_that_was_there_in_r2scan": "Al at 1.80, Al at 1.85, Al at 1.86 Å", "the_host_cells_atoms_by_number_of_bonds_in_r2scan": {"Al": {"4": 29, "5": 16, "6": 3}, "N": {"4": 16}, "O": {"2": 1, "3": 42, "4": 5}}, "structure_before_relaxing_made_from_the_r2scan_host": {"lattice_angstrom": [[10.867, 0.032, 0.323], [0.03, 10.801, -0.168], [0.323, -0.176, 10.201]], "positions_angstrom": {"Al1": [8.42, 8.91, 3.01], "Al2": [0.63, 2.0, 0.18], "Al3": [10.52, 3.15, 3.04], "Al4": [3.74, 2.81, 6.39], "Al5": [0.48, 2.15, 5.44], "Al6": [8.41, 2.18, 0.56], "Al7": [3.02, 9.29, 7.43], "Al8": [0.79, 8.42, 1.9], "Al9": [9.64, 0.37, 3.91], "Al10": [4.62, 0.62, 4.37], "Al11": [5.89, 6.24, 8.7], "Al12": [7.12, 0.66, 9.19], "Al13": [9.98, 8.2, 4.77], "Al14": [3.56, 6.54, 3.0], "Al15": [8.2, 8.59, 8.22], "Al16": [5.69, 3.24, 8.76], "Al17": [5.46, 9.63, 2.67], "Al18": [10.38, 7.27, 10.14], "Al19": [1.35, 10.23, -0.14], "Al20": [2.68, 3.59, 2.05], "Al21": [4.5, 5.79, 6.05], "Al22": [10.77, 0.24, 8.13], "Al23": [1.92, 7.55, 5.52], "Al24": [1.2, 6.35, 7.61], "Al25": [5.73, 9.75, 7.4], "Al26": [9.29, 10.25, 0.43], "Al27": [5.04, 4.09, 3.75], "Al28": [6.62, 2.37, 5.86], "Al29": [2.7, 4.02, 9.02], "Al30": [7.94, 3.29, 3.18], "Al31": [1.66, 10.26, 5.07], "Al32": [8.18, 10.51, 6.19], "Al33": [10.55, 4.17, 10.3], "Al34": [7.48, 7.21, 5.86], "Al35": [1.64, 0.78, 2.92], "Al36": [6.42, 7.04, 2.78], "Al37": [2.02, 4.36, 4.89], "Al38": [6.06, 8.9, 0.35], "Al39": [4.64, 8.32, 5.11], "Al40": [8.88, 5.59, 8.17], "Al41": [1.63, 6.01, 0.58], "Al42": [3.98, 1.18, 9.07], "Al43": [7.18, 4.75, 0.64], "Al44": [5.55, 2.03, 1.54], "Al45": [8.78, 2.62, 7.37], "Al46": [3.51, 8.38, 0.39], "Al47": [9.34, 6.14, 2.41], "Al48": [10.34, 5.14, 5.7], "N49": [0.23, 3.69, 4.44], "N50": [5.63, 1.62, 9.89], "N51": [10.05, 7.76, 2.96], "N52": [3.91, 2.9, 8.22], "N53": [7.1, 3.12, 1.54], "N54": [10.97, 0.22, 9.98], "N55": [10.61, 5.93, 0.98], "N56": [6.92, 8.76, 1.93], "N57": [2.43, 7.35, 1.59], "N58": [1.17, 5.76, 5.88], "N59": [7.54, 6.77, 7.94], "N60": [4.01, 4.24, 5.27], "N61": [8.91, 9.77, 4.66], "N62": [9.94, 2.92, 1.15], "N63": [0.44, 0.64, 4.34], "N64": [1.34, 2.36, 2.03], "O65": [7.81, 0.49, 0.48], "O66": [2.09, 2.67, 5.9], "O67": [2.11, 5.72, 8.95], "O68": [8.9, 4.61, 9.66], "O69": [4.2, 10.71, 7.72], "O70": [7.63, 6.11, 1.67], "O71": [6.78, 3.27, 7.34], "O72": [4.57, 9.62, 1.08], "O73": [3.02, 9.17, 5.45], "O74": [9.3, 10.03, 7.61], "O75": [10.4, 6.51, 8.54], "O76": [9.11, 2.01, 3.49], "O77": [2.49, 4.97, 3.18], "O78": [5.52, 0.72, 2.81], "O79": [7.65, 7.43, 4.01], "O80": [5.82, 6.76, 5.47], "O81": [5.45, 9.88, 4.54], "O82": [2.95, 9.04, 9.32], "O83": [6.18, 4.7, 9.68], "O84": [1.08, 3.29, 9.18], "O85": [6.74, 9.51, 9.01], "O86": [9.31, 4.34, 6.97], "O87": [0.32, 8.61, 0.16], "O88": [7.3, 8.9, 6.58], "O89": [1.45, 10.5, 6.86], "O90": [1.86, 7.89, 7.26], "O91": [5.19, 5.62, 2.85], "O92": [9.16, 4.6, 3.26], "O93": [9.42, 10.27, 2.18], "O94": [5.35, 7.35, 9.99], "O95": [3.42, 6.83, 4.88], "O96": [2.98, 11.21, 3.88], "O97": [8.21, 1.59, 5.94], "O98": [1.47, 10.12, 1.73], "O99": [6.74, 0.4, 7.42], "O100": [2.67, 4.52, 0.56], "O101": [4.75, 7.98, 3.2], "O102": [4.67, 8.42, 7.0], "O103": [4.6, 5.6, 7.75], "O104": [4.98, 1.72, 5.66], "O105": [6.62, 3.4, 4.35], "O106": [4.33, 3.03, 2.46], "O107": [2.53, 0.9, 10.01], "O108": [0.8, 8.6, 4.63], "O109": [8.37, 2.02, 8.99], "O110": [9.38, 6.77, 5.74], "O111": [10.42, 1.8, 7.26], "F112": [9.08, 8.48, 9.84]}}, "gap_in_hse06_ev": 4.61, "gap_in_r2scan_ev": 3.72, "levels": [{"charges": "+1/0", "above_valence_edge_in_hse06_ev": 3.92, "below_conduction_edge_in_hse06_ev": 0.68, "above_valence_edge_in_r2scan_ev": 3.22, "notes_on_hse06": ["Here the spin changes on the atoms beside the F, and hardly on the F itself."]}, {"charges": "0/−1", "above_valence_edge_in_hse06_ev": 3.55, "below_conduction_edge_in_hse06_ev": 1.06, "above_valence_edge_in_r2scan_ev": 2.96, "notes_on_hse06": ["Here a carrier lies mainly on the film's atoms beyond the defect's first neighbours at charge −1, in a trap that the film has anyway or that the defect made."]}, {"charges": "+1/−1", "above_valence_edge_in_hse06_ev": 3.74, "below_conduction_edge_in_hse06_ev": 0.87, "above_valence_edge_in_r2scan_ev": 3.09, "notes_on_hse06": ["Here a carrier lies mainly on the film's atoms beyond the defect's first neighbours at charge −1, in a trap that the film has anyway or that the defect made."]}], "vertical_levels": [{"from_charge": "0", "to_charge": "+1", "above_valence_edge_in_hse06_ev": 2.36, "below_conduction_edge_in_hse06_ev": 2.24}], "states_in_hse06": [{"charge": "+1", "unpaired_electrons": 0, "lowest_of_the_charges_tried_at_fermi_levels": "below 3.74 eV", "formation_energy_in_hse06_ev": -1.53, "formation_energy_in_r2scan_ev": -0.82, "correction_included_in_hse06_ev": 0.2, "bonds_of_the_added_F": "Al at 1.89, Al at 1.96, Al at 2.12 Å", "other_minima": [{"uncorrected_energy_over_this_in_hse06_ev": 0.06, "unpaired_electrons": 0}], "unpaired_electrons_tried_in_either_method": [0], "starts": {"HSE06": 2, "r²SCAN": 8}, "largest_force_ev_per_angstrom": 0.03, "relaxed_positions_of_atoms_that_moved_over_0.15_angstrom": {"Al26": [9.48, 10.31, 0.53], "O87": [0.08, 8.75, 0.2]}}, {"charge": "0", "unpaired_electrons": 1, "carriers": "on or beside the defect", "formation_energy_in_hse06_ev": 2.39, "formation_energy_in_r2scan_ev": 2.4, "bonds_of_the_added_F": "Al at 1.84, Al at 1.85, Al at 2.16 Å", "atoms_with_most_spin": [{"atom": "Al18", "spin": 0.45, "from_the_added_atom_angstrom": 2.2, "bonds": "O at 1.76, O at 1.80, N at 1.91, F at 2.16 Å"}], "unpaired_electrons_tried_in_either_method": [1], "starts": {"HSE06": 1, "r²SCAN": 14}, "largest_force_ev_per_angstrom": 0.009, "relaxed_positions_of_atoms_that_moved_over_0.15_angstrom": {"Al18": [10.35, 7.1, 10.33], "N55": [10.75, 5.79, 1.09], "O70": [7.55, 6.0, 1.78], "F112": [9.09, 8.73, 9.68]}}, {"charge": "−1", "unpaired_electrons": 0, "carriers": "some trapped elsewhere in the film", "lowest_of_the_charges_tried_at_fermi_levels": "above 3.74 eV", "formation_energy_in_hse06_ev": 5.94, "formation_energy_in_r2scan_ev": 5.36, "correction_included_in_hse06_ev": 0.35, "bonds_of_the_added_F": "Al at 1.81, Al at 1.83 Å", "shortest_new_or_shortened_unbridged_contacts_between_the_films_cations": ["Al24–Al29 at 2.59 Å"], "trapped_pairs": [{"what": "a pair of electrons", "mainly_on": [{"atom": "Al24", "share": 0.29, "from_the_added_atom_angstrom": 4.7, "bonds": "O at 1.80, O at 1.88, N at 1.89, Al at 2.59 Å"}, {"atom": "Al29", "share": 0.25, "from_the_added_atom_angstrom": 6.4, "bonds": "O at 1.82, N at 1.89, O at 1.90, Al at 2.59 Å"}]}], "other_minima": [{"uncorrected_energy_over_this_in_hse06_ev": 1.25, "unpaired_electrons": 0, "carriers": "on or beside the defect"}], "unpaired_electrons_tried_in_either_method": [0, 2], "starts": {"HSE06": 3, "r²SCAN": 18}, "largest_force_ev_per_angstrom": 0.05, "relaxed_positions_of_atoms_that_moved_over_0.15_angstrom": {"Al3": [10.66, 2.97, 3.02], "Al18": [11.44, 6.99, 10.06], "Al20": [2.79, 3.5, 1.89], "Al24": [1.44, 5.92, 7.36], "Al29": [2.64, 4.11, 8.77], "Al38": [5.86, 8.83, 0.31], "Al40": [9.09, 5.65, 8.17], "Al41": [1.8, 5.86, 1.13], "Al46": [3.24, 8.09, 0.26], "Al48": [10.17, 5.11, 5.39], "N55": [10.78, 5.83, 1.17], "N57": [2.38, 7.44, 1.94], "N58": [1.02, 5.82, 5.52], "N59": [7.66, 6.8, 8.03], "O67": [2.31, 6.62, 9.75], "O72": [4.38, 9.43, 1.08], "O75": [10.71, 6.35, 8.58], "O77": [2.46, 4.96, 2.93], "O87": [0.11, 8.73, 0.24], "O90": [1.99, 7.63, 7.21], "O92": [9.09, 4.84, 3.61], "O94": [5.25, 7.25, 9.91], "O100": [2.72, 4.46, 0.41], "O103": [4.81, 5.43, 7.73], "F112": [9.04, 8.62, 9.75]}}]}